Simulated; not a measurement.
{"formula": "Sr2GaSbSe5", "space_group": "Cmc2_1", "property": "lattice thermal conductivity", "of": {"temperature_K": 600}, "method": {"name": "the phonons' Boltzmann equation with three-phonon, four-phonon and isotope scattering, and wave-like tunnelling between branches, on forces from r²SCAN+rVV10", "program": "The DFT code, phono3py 4.13 and FourPhonon 1.3, with our own scripts for the force constants", "known_error": "In our test of r²SCAN near 300 K on 7 crystals with such strongly damped phonons, it was typically a factor of 1.4 from the measured value, and mostly too low."}, "notes": ["The crystal is taken as perfectly ordered, and any mixing of its elements on one kind of site, as in a solid solution, would usually lower the conductivity, and greatly if their masses differ widely.", "The conductivity is a mean over directions, for the perfect lattice as it is at 0 K, whether or not that survives to this temperature.", "The force constants were fitted to the forces in 78 randomly displaced supercells, with Born charges found by perturbation theory with r²SCAN.", "The strongest bonds set the cubic forces' share, which says little of a loosely held atom.", "The carriers' medians are weighted by the heat that each mode carries, and that of the free path needn't be the product of the other two. These medians follow whichever modes still carry the heat, so more scattering can raise them.", "The carriers' speed along a direction is only its part that way, and the figures that name no direction are of the mean.", "Branches are counted from the lowest at each wavevector.", "The phonons' mesh has 390 wavevectors, and a listed mode's share of the heat is that of all its equivalent wavevectors together. The modes nearest Γ also stand for the longer waves that the mesh misses, so their shares, and those of the lowest frequencies, depend on the mesh. The four-phonon rates are sampled at random, so the lifetime and share of a mode that is scattered mostly that way can be far off.", "Tunnelling between branches is in the conductivity, and is left out of the shares of the heat and of the medians.", "An element's sites are numbered in the order in which the structure lists them.", "Wavevectors q are in the reciprocal axes of the conventional cell.", "The values leave out spin–orbit coupling.", "The remaining notes are on the crystal's structure and ground state.", "Without spin–orbit coupling, a narrow gap in r²SCAN+rVV10 of a compound of Sb, Te, Hg or Tl can be too wide as well as too narrow."], "caution": "Some of these results are doubtful; see the notes after them.", "values": {"conductivity_W_per_m_K": 0.68, "conductivity_by_axis_W_per_m_K": {"a": 1.1, "b": 0.44, "c": 0.51}, "isotopically_pure_conductivity_W_per_m_K": 0.68, "conductivity_in_100_nm_grains_W_per_m_K": 0.63, "conductivity_by_axis_within_one_100_nm_grain_W_per_m_K": {"a": 1.0, "b": 0.41, "c": 0.48}, "frequency_below_which_heat_is_carried_in_100_nm_grains_cm-1": {"50%": 39, "90%": 121}, "percent_of_heat_by_the_lowest_three_branches_in_100_nm_grains": 48, "lattice_thermal_diffusivity_mm2_per_s": 0.44, "isochoric_heat_capacity_MJ_per_m3_K": 1.53, "heat_carriers": {"median_free_path_nm": 5.5, "median_speed_km_per_s": 1.7, "median_lifetime_ps": 2.9, "percent_of_heat_capacity_that_carries_half_the_heat": 1.0}, "heat_carriers_along_the_best_direction": {"median_speed_km_per_s": 1.4, "median_lifetime_ps": 2.2, "percent_of_heat_capacity_that_carries_half_the_heat": 1.2}, "heat_carriers_along_the_worst_direction": {"median_speed_km_per_s": 1.3, "median_lifetime_ps": 4.6, "percent_of_heat_capacity_that_carries_half_the_heat": 0.19}, "frequency_below_which_heat_is_carried_cm-1": {"50%": 34, "90%": 111}, "percent_of_heat_by_frequency_cm-1": {"0 to 20": 25, "20 to 40": 31, "40 to 60": 17, "60 to 80": 9, "80 to 100": 6, "100 to 120": 3, "120 to 140": 2, "140 to 160": 1, "160 to 180": 1, "over 180": 4}, "percent_of_heat_by_branch": {"1": 23, "2": 20, "3": 9, "4": 12, "5": 2, "6": 3, "7 to 54": 30}, "modes_that_carry_the_most_heat": [{"branch": 1, "at": "q = (1/13, 0, 1/5)", "equivalent_wavevectors": 4, "frequency_cm-1": 17, "speed_km_per_s": 2.1, "lifetime_ps": 22, "percent_of_heat": 3.4}, {"branch": 2, "at": "q = (0, 1/3, 0)", "equivalent_wavevectors": 2, "frequency_cm-1": 14, "speed_km_per_s": 2.2, "lifetime_ps": 23, "percent_of_heat": 2.4}, {"branch": 2, "at": "q = (1/13, 1/3, 1/5)", "equivalent_wavevectors": 8, "frequency_cm-1": 21, "speed_km_per_s": 2.0, "lifetime_ps": 9.2, "percent_of_heat": 2.4}, {"branch": 3, "at": "q = (0, 0, 1/5)", "equivalent_wavevectors": 2, "frequency_cm-1": 17, "speed_km_per_s": 3.1, "lifetime_ps": 13, "percent_of_heat": 2.2}, {"branch": 1, "at": "q = (1/13, 0, 0)", "equivalent_wavevectors": 2, "frequency_cm-1": 15, "speed_km_per_s": 2.3, "lifetime_ps": 18, "percent_of_heat": 2.1}, {"branch": 2, "at": "q = (1/13, 0, 1/5)", "equivalent_wavevectors": 4, "frequency_cm-1": 17, "speed_km_per_s": 2.1, "lifetime_ps": 12, "percent_of_heat": 1.9}, {"branch": 4, "at": "q = (1/13, 1/3, 0)", "equivalent_wavevectors": 4, "frequency_cm-1": 34, "speed_km_per_s": 3.7, "lifetime_ps": 3.6, "percent_of_heat": 1.8}, {"branch": 1, "at": "q = (1/13, 1/3, 1/5)", "equivalent_wavevectors": 8, "frequency_cm-1": 19, "speed_km_per_s": 2.1, "lifetime_ps": 6.2, "percent_of_heat": 1.7}], "heat_capacity_weighted_anharmonic_linewidth_percent_of_frequency": 7.5, "cubic_forces_at_classical_thermal_displacements_percent_of_harmonic": 28, "four_phonon_percent_of_heat_carrying_phonons_scattering": 19, "tunnelling_percent_of_conductivity": 42}, "structure": {"cell": {"a": 4.092, "b": 18.335, "c": 12.836}, "sites": [["Sr", "4a", 0, 0.1137, 0], ["Sr", "4a", 0, 0.1254, 0.3597], ["Ga", "4a", 0, 0.4445, 0.2582], ["Sb", "4a", 0, 0.2075, 0.655], ["Se", "4a", 0, 0.0323, 0.6548], ["Se", "4a", 0, 0.2863, 0.0054], ["Se", "4a", 0, 0.3176, 0.3183], ["Se", "4a", 0, 0.3506, 0.6782], ["Se", "4a", 0, 0.4943, 0.9204]], "relaxed_in": "r²SCAN+rVV10", "starting_structure": "a calculated one from the Alexandria database"}, "ground_state": {"method": "r²SCAN+rVV10", "program": "dft", "energy_above_hull_meV_per_atom": 9, "magnetic_order": "none"}, "notes_on_the_results": {"notes": ["The conductivity would be 16% higher without four-phonon scattering, and 1% lower in the relaxation-time approximation.", "Our own correction for the longest sound waves, which phono3py's mesh samples poorly, gives 8% of the conductivity.", "The grains' walls are taken to scatter every phonon. The conductivity in grains includes 0.28 W/(m K) of tunnelling, which was calculated again with the walls' scattering added to the modes' widths. The values by axis within one grain include tunnelling.", "Tunnelling isn't calculated again for the mean values without four-phonon scattering and with one isotope of each element, but is held at 0.28 W/(m K).", "By the fitted force constants, the lowest optical mode at Γ is 21 cm⁻¹, with 65% of its kinetic energy on Se (37% on Se1 and 11% on Se5), 15% on Sb and 12% on Sr; and the lowest mode of the waves that double the cell, at q = (0, 0, 1/2), is 22 cm⁻¹, moving the atoms mostly along b, with 56% of its kinetic energy on Se (19% on Se1 and 12% on Se4), 17% on Sr and 17% on Sb. Under 40 cm⁻¹ the fit can be off by tens of cm⁻¹, and can hide a weak instability. A mode can be low because its atoms are heavy, so these shares needn't show which atom is held most loosely.", "At 600 K its phonons are strongly damped. Heat then also shifts their frequencies, which is left out, and can change the value by a third or more.", "A separate calculation of its harmonic spectrum, by frozen waves, found no imaginary mode at its own wavevectors."]}, "run_times": {"this_property": ["Drawing of randomly displaced supercells: 2 s on 4 vCPUs (AMD EPYC).", "r²SCAN+rVV10 single point, 82 runs: from 17 s (72 atoms, 4 k-points) to 2.5 min (90 atoms, 12 k-points) on 16 vCPUs, summing to 60 min.", "r²SCAN DFPT permittivity and Born charges with their ground state (18 atoms, 81 k-points, further k-points of its own for the field's response): 3.1 min on 16 vCPUs (Intel Xeon).", "phono3py and FourPhonon, phonon Boltzmann transport with three-phonon scattering and randomly sampled four-phonon processes, after a fit of force constants to given forces (18 atoms, 390 three-phonon q-points): 3.9 min on 16 vCPUs (AMD EPYC).", "Together these used 18 vCPU-hours."]}}